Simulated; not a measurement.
{"formula": "FeZr2F11", "space_group": "Ibam", "property": "phonon spectrum", "method": {"name": "harmonic phonons by finite displacements in r²SCAN+U", "program": "Our DFT code for the forces and phonopy 4.13 for the interpolation, with our own scripts for the force constants and sums", "known_error": "In our tests of r²SCAN, 11 of 136 crystals with a measured structure had an imaginary mode, and in 7 crystals whose lowest mode was at 20i to 73i cm⁻¹, VASP's lay within 9 cm⁻¹ of it."}, "notes": ["The force constants are from frozen waves at 5 distinct wavevectors, on a superlattice that is at least 15 Å across.", "The LO–TO splitting is from Born charges and ε∞ found by perturbation theory in our DFT code with PBEsol+U, on the crystal as relaxed in PBEsol+U, with a U of 3.5 eV on Fe, so the longitudinal modes and the highest frequency are less sure than the rest.", "The zone's boundary is listed only where a wave doubles the cell.", "The dispersion's lines are in the reciprocal axes of the conventional cell, and run from Γ up to the wave that doubles the primitive cell. A point with * is interpolated, which is least sure for the lowest branches, and can make a real mode imaginary. At ζ = 0 the longitudinal modes have their shift for that direction. A mode with * that lies below the lowest calculated one may be the interpolation's own error.", "A negative frequency is an imaginary one.", "Wavevectors q are in the reciprocal axes of the conventional cell.", "The remaining notes are on the crystal's structure and ground state.", "In our tests on five chlorides and bromides, the gap in r²SCAN with a U was up to 1.5 eV too narrow. We have tested no fluoride, whose gap may be several eV too narrow.", "r²SCAN+U can choose the wrong magnetic order, or give one to a crystal that really has none."], "caution": "Some of these results are doubtful; see the notes after them.", "values": {"has_imaginary_modes": true, "most_imaginary_frequency_cm-1": -131, "most_imaginary_at": "q = (1/2, 1/2, 0)", "highest_frequency_cm-1": 690, "optical_frequencies_at_gamma_cm-1": [-110, -82, -73, 9, 53, 55, 72, 93, 97, 105, 112, 114, 124, 127, 144, 145, 145, 156, 159, 160, 164, 166, 172, 177, 181, 182, 190, 191, 202, 202, 206, 207, 213, 214, 219, 225, 232, 234, 235, 238, 250, 259, 260, 266, 280, 281, 287, 295, 296, 300, 300, 312, 313, 313, 319, 336, 375, 378, 379, 429, 448, 452, 467, 478, 478, 481, 482, 491, 504, 511, 516, 522, 532, 541, 556, 561, 606, 631, 637, 657, 689], "frequencies_at_zone_boundary_cm-1": {"q = (1/2, 1/2, 0)": [-131, -77, -49, -36, 49, 53, 67, 75, 88, 92, 95, 96, 101, 108, 110, 113, 114, 119, 139, 146, 151, 156, 158, 166, 169, 171, 177, 178, 185, 193, 196, 201, 203, 208, 211, 219, 220, 228, 233, 236, 239, 245, 251, 254, 255, 261, 269, 279, 280, 287, 290, 305, 307, 308, 311, 314, 318, 325, 347, 353, 369, 384, 429, 445, 448, 458, 470, 491, 491, 496, 497, 506, 513, 516, 523, 532, 540, 570, 618, 623, 636, 672, 680, 685], "q = (0, 0, 1)": [-131, -124, -74, -60, -37, 11, 64, 75, 80, 90, 97, 104, 106, 106, 113, 120, 120, 121, 125, 127, 131, 152, 153, 160, 161, 165, 176, 184, 188, 193, 196, 213, 217, 222, 224, 226, 226, 226, 231, 232, 233, 240, 243, 258, 259, 266, 266, 277, 282, 282, 282, 296, 305, 311, 319, 320, 320, 325, 341, 364, 373, 390, 431, 439, 456, 475, 480, 486, 490, 493, 504, 510, 511, 511, 513, 545, 547, 550, 623, 632, 649, 657, 663, 686], "q = (1/2, 0, 1/2)": [-111, -111, -5, -5, 53, 53, 66, 66, 78, 78, 95, 95, 115, 115, 119, 119, 123, 123, 138, 138, 142, 142, 157, 157, 168, 168, 176, 176, 189, 189, 200, 200, 205, 205, 221, 221, 227, 227, 230, 230, 241, 241, 253, 253, 266, 266, 275, 275, 290, 290, 294, 294, 303, 303, 311, 311, 319, 319, 346, 346, 376, 376, 440, 440, 452, 452, 484, 484, 492, 492, 502, 502, 512, 512, 527, 527, 557, 557, 620, 620, 653, 653, 684, 684], "q = (0, 1/2, 1/2)": [-105, -105, -64, -64, 43, 43, 67, 67, 82, 82, 90, 90, 113, 113, 117, 117, 123, 123, 139, 139, 140, 140, 152, 152, 162, 162, 175, 175, 190, 190, 197, 197, 207, 207, 220, 220, 227, 227, 234, 234, 241, 241, 246, 246, 262, 262, 278, 278, 283, 283, 294, 294, 305, 305, 315, 315, 320, 320, 354, 354, 382, 382, 443, 443, 450, 450, 481, 481, 493, 493, 504, 504, 520, 520, 531, 531, 549, 549, 626, 626, 645, 645, 676, 676]}, "dispersion_cm-1": {"(ζ, 0, 0)": {"ζ = 0": [-110, -82, 0, 0, 0, 9, 53, 53, 55, 72, 93, 97, 105, 112, 118, 124, 127, 144, 145, 145, 159, 159, 160, 164, 166, 172, 177, 182, 184, 190, 191, 202, 202, 206, 207, 213, 219, 225, 226, 232, 234, 238, 250, 259, 260, 267, 280, 281, 286, 287, 295, 296, 299, 312, 312, 313, 313, 319, 336, 378, 379, 381, 429, 452, 456, 467, 478, 481, 482, 486, 491, 504, 511, 516, 522, 532, 541, 561, 606, 631, 637, 657, 676, 689], "ζ = 1/2*": [-128, -83, -62, -20, 35, 42, 56, 66, 73, 82, 97, 107, 107, 108, 112, 124, 131, 131, 137, 139, 142, 143, 160, 163, 170, 171, 173, 183, 184, 192, 198, 204, 206, 210, 210, 212, 221, 229, 234, 238, 241, 246, 249, 251, 264, 269, 277, 277, 280, 294, 295, 295, 303, 308, 309, 310, 320, 321, 345, 348, 378, 378, 430, 445, 448, 472, 481, 486, 488, 490, 492, 499, 506, 516, 528, 534, 545, 561, 620, 621, 651, 653, 686, 687], "ζ = 3/4*": [-131, -114, -67, -41, -9, 60, 63, 69, 70, 86, 88, 104, 107, 110, 112, 121, 121, 126, 127, 131, 133, 151, 157, 158, 163, 168, 173, 180, 187, 197, 206, 210, 210, 214, 215, 226, 228, 229, 231, 232, 242, 246, 246, 258, 259, 262, 266, 276, 279, 282, 289, 300, 302, 309, 311, 320, 321, 324, 339, 366, 375, 379, 431, 442, 452, 474, 484, 484, 489, 494, 499, 503, 511, 512, 518, 542, 545, 552, 633, 634, 640, 653, 673, 687], "ζ = 1": [-131, -124, -74, -60, -37, 11, 64, 75, 80, 90, 97, 104, 106, 106, 113, 120, 120, 121, 125, 127, 131, 152, 153, 160, 161, 165, 176, 184, 188, 193, 196, 213, 217, 222, 224, 226, 226, 226, 231, 232, 233, 240, 243, 258, 259, 266, 266, 277, 282, 282, 282, 296, 305, 311, 319, 320, 320, 325, 341, 364, 373, 390, 431, 439, 456, 475, 480, 486, 490, 493, 504, 510, 511, 511, 513, 545, 547, 550, 623, 632, 649, 657, 663, 686]}, "(0, ζ, 0)": {"ζ = 0": [-110, -82, -73, 0, 0, 0, 9, 53, 55, 72, 93, 97, 110, 112, 114, 124, 127, 144, 145, 145, 156, 159, 160, 164, 166, 172, 177, 181, 182, 191, 196, 202, 202, 206, 207, 213, 214, 219, 225, 234, 235, 238, 250, 252, 260, 267, 280, 281, 287, 293, 295, 296, 299, 300, 312, 313, 317, 319, 336, 375, 379, 382, 429, 448, 454, 467, 478, 478, 481, 482, 491, 511, 516, 522, 524, 541, 556, 561, 606, 631, 637, 657, 671, 689], "ζ = 1/2*": [-121, -89, -74, -44, 36, 48, 57, 67, 79, 83, 89, 93, 108, 111, 114, 122, 125, 127, 129, 135, 137, 143, 152, 157, 164, 164, 174, 183, 187, 196, 196, 204, 206, 209, 211, 219, 225, 228, 231, 231, 239, 241, 248, 251, 262, 269, 270, 276, 282, 285, 292, 300, 300, 308, 311, 319, 320, 323, 352, 358, 379, 386, 430, 446, 452, 460, 472, 484, 497, 499, 503, 512, 513, 517, 523, 531, 542, 556, 617, 629, 633, 668, 674, 679], "ζ = 1": [-131, -124, -74, -60, -37, 11, 64, 75, 80, 90, 97, 104, 106, 106, 113, 120, 120, 121, 125, 127, 131, 152, 153, 160, 161, 165, 176, 184, 188, 193, 196, 213, 217, 222, 224, 226, 226, 226, 231, 232, 233, 240, 243, 258, 259, 266, 266, 277, 282, 282, 282, 296, 305, 311, 319, 320, 320, 325, 341, 364, 373, 390, 431, 439, 456, 475, 480, 486, 490, 493, 504, 510, 511, 511, 513, 545, 547, 550, 623, 632, 649, 657, 663, 686]}, "(0, 0, ζ)": {"ζ = 0": [-110, -81, -73, 0, 0, 0, 9, 53, 55, 73, 93, 97, 105, 112, 114, 124, 127, 144, 145, 145, 156, 159, 160, 164, 166, 172, 177, 181, 182, 190, 191, 202, 202, 206, 207, 214, 219, 225, 229, 232, 234, 235, 250, 259, 260, 261, 267, 280, 281, 287, 295, 296, 299, 300, 312, 313, 313, 319, 336, 375, 378, 379, 429, 448, 452, 478, 478, 481, 482, 491, 504, 511, 515, 516, 532, 541, 556, 561, 606, 631, 637, 640, 657, 689], "ζ = 1/2*": [-121, -109, -72, -36, -31, 49, 50, 76, 77, 83, 89, 101, 102, 104, 113, 117, 120, 130, 130, 142, 151, 151, 154, 159, 165, 169, 169, 179, 181, 186, 196, 211, 214, 217, 220, 223, 224, 225, 231, 233, 237, 242, 244, 247, 258, 263, 270, 273, 279, 288, 291, 302, 308, 309, 310, 310, 314, 322, 339, 370, 374, 384, 442, 444, 445, 460, 474, 478, 499, 503, 510, 511, 513, 514, 520, 532, 556, 556, 621, 625, 646, 651, 655, 687], "ζ = 1": [-131, -124, -74, -60, -37, 11, 64, 75, 80, 90, 97, 104, 106, 106, 113, 120, 120, 121, 125, 127, 131, 152, 153, 160, 161, 165, 176, 184, 188, 193, 196, 213, 217, 222, 224, 226, 226, 226, 231, 232, 233, 240, 243, 258, 259, 266, 266, 277, 282, 282, 282, 296, 305, 311, 319, 320, 320, 325, 341, 364, 373, 390, 431, 439, 456, 475, 480, 486, 490, 493, 504, 510, 511, 511, 513, 545, 547, 550, 623, 632, 649, 657, 663, 686]}}, "density_of_states": {"bin_width_cm-1": 40, "percent_of_modes": [1, 5, 9, 9, 9, 11, 9, 11, 3, 3, 1, 5, 9, 4, 1, 3, 3, 1], "percent_imaginary": 4.8}, "mean_frequency_cm-1": null, "zero_point_energy_meV_per_atom": null, "vibrational_entropy_J_per_K_mol_atoms": null, "isochoric_heat_capacity_J_per_K_mol_atoms": null}, "structure": {"cell": {"a": 7.813, "b": 9.629, "c": 10.128}, "sites": [["Fe", "4a", 0, 0, 0.25], ["Zr", "8j", 0.1264, 0.311, 0], ["F", "4d", 0.5, 0, 0], ["F", "8j", 0.1369, 0.7155, 0], ["F", "16k", 0.0801, 0.137, 0.131], ["F", "16k", 0.2354, 0.3995, 0.1527]], "relaxed_in": "r²SCAN+U (U = 2.5 eV on Fe)", "starting_structure": "a calculated one from the Alexandria database"}, "ground_state": {"method": "r²SCAN+U", "program": "our DFT code", "energy_above_hull_meV_per_atom": 102, "magnetic_order": "antiferromagnetic"}, "notes_on_the_results": {"notes": ["There are imaginary modes at 5 of the 5 wavevectors that were calculated. The lowest calculated mode is 131i cm⁻¹ at q = (1/2, 1/2, 0). It has 57% of its kinetic energy on Fe and 36% on F. Fe moves furthest. So the crystal would distort at 0 K, unless zero-point motion prevents it. Heat can make such a structure stable, which harmonic phonons can't show.", "The optical frequencies at Γ are without the shift of the longitudinal modes, which takes none above the highest.", "The sums over the modes don't count as values, since they need every mode to be real. With every imaginary mode, which is 4.8% of all, taken as a real one of the same size, the sums over the zone give a mean frequency of 287 cm⁻¹, a zero-point energy of 53.3 meV per atom, and at 298 K an entropy of 24.7 and a heat capacity of 20.7 J/(K·mol of atoms). The lowest gap in the spectrum runs from 326 to 336 cm⁻¹.", "The forces are those of its calculated antiferromagnetic order at 0 K."]}, "run_times": {"this_property": ["Our DFT code, r²SCAN+U single point, 107 runs (spin-polarised): from 22 s (56 atoms, 16 k-points) to 5.2 min (112 atoms, 8 k-points) on 16 vCPUs, summing to 3.1 h.", "Our DFT code, PBEsol+U single point, 2 runs (56 atoms, spin-polarised): 9 s (3×3×3 k-mesh) and 24 s (54 k-points) on 16 vCPUs.", "Our DFT code, PBEsol+U relaxation (56 atoms, 3×3×3 k-mesh, spin-polarised, 7 steps): 28 s on 16 vCPUs (Intel Xeon).", "Our DFT code, PBEsol+U single point with band energies, 2 runs (56 atoms, 54 k-points, spin-polarised): 42 s (bands at 13 k-points) and 1.9 min (bands at 48 k-points) on 16 vCPUs (Intel Xeon).", "Our DFT code, PBEsol+U DFPT permittivity and Born charges with their ground state (56 atoms, 24 k-points, further k-points of its own for the field's response, spin-polarised): 2.8 min on 16 vCPUs (Intel Xeon).", "phonopy, phonon spectrum and thermal properties from given force constants (28 atoms): 11 s on 4 vCPUs (AMD EPYC).", "phonopy, phonon density of states from given force constants (28 atoms): 5 s on 4 vCPUs (AMD EPYC).", "phonopy, phonon dispersion from given force constants (28 atoms): 2 s on 4 vCPUs (AMD EPYC).", "Together these used 51 vCPU-hours."]}}